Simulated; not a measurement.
{"formula": "Li3CuB3O7", "space_group": "P-1", "property": "band gap", "method": {"name": "HSE06, without phonons or spin–orbit coupling", "program": "dft", "known_error": "In our tests on nine magnetic oxides of copper, HSE06's gap was always wider than the measured one, by 1.4 eV on average."}, "notes": ["Whether the gap is direct is judged in the zone of the magnetic cell, which is twice as large as the crystal's primitive cell and folds its bands.", "Excitations within a partly filled d shell can absorb light far below this gap.", "The remaining notes are on the crystal's structure and ground state.", "r²SCAN can choose the wrong magnetic order, or give one to a crystal that really has none."], "values": {"band_gap_eV": 4.52, "gap_type": "indirect, but nearly direct", "least_direct_gap_eV": 4.54, "sizes_of_the_largest_moments_within_atomic_spheres_μB": {"Cu": 0.75}}, "structure": {"cell": {"a": 3.288, "b": 8.783, "c": 9.443, "alpha": 84.36, "beta": 88.37, "gamma": 85.82}, "sites": [["Li", "2i", 0.0158, 0.0901, 0.1377], ["Li", "2i", 0.0262, 0.7474, 0.457], ["Li", "2i", 0.4854, 0.9732, 0.3674], ["Cu", "2i", 0.4045, 0.3383, 0.0369], ["B", "2i", 0.0623, 0.2085, 0.8028], ["B", "2i", 0.2323, 0.4861, 0.7513], ["B", "2i", 0.4402, 0.7476, 0.6641], ["O", "2i", 0.0215, 0.9077, 0.2724], ["O", "2i", 0.0927, 0.3514, 0.7147], ["O", "2i", 0.1159, 0.1946, 0.9457], ["O", "2i", 0.2565, 0.608, 0.6485], ["O", "2i", 0.3446, 0.4983, 0.8851], ["O", "2i", 0.4859, 0.202, 0.2069], ["O", "2i", 0.4911, 0.167, 0.4592]], "relaxed_in": "r²SCAN", "starting_structure": "a calculated one from the Materials Project"}, "ground_state": {"method": "r²SCAN", "program": "dft", "energy_above_hull_meV_per_atom": 30, "band_gap_eV": 2.07, "magnetic_order": "antiferromagnetic"}, "run_times": {"this_property": ["HSE06 single point with band energies (56 atoms, 18 k-points, bands at 9 k-points, spin-polarised): 98 s on 32 vCPUs (AMD EPYC)."]}}